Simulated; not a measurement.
{"formula": "LuN", "space_group": "Fm-3m", "property": "relaxed structure and ground state", "method": {"name": "PBE+D3", "program": "dft", "in_general": "The crystal is relaxed with density functional theory in a plane-wave PAW code, using PBE+D3, with spin. That is PBE, a GGA functional, with the D3(BJ) correction for dispersion forces. DFT starts from a learned potential's guess (PET-MAD or PET-OMat) where that lies near the starting structure, and from the starting structure too where the guess goes far. A few collinear magnetic orders are tried wherever a moment survives, and the relaxation keeps the starting symmetry unless such an order lowers it. All this is at 0 K, for perfectly ordered crystals, without zero-point energy, spin–orbit coupling or a Hubbard U."}, "structure": {"cell": {"a": 4.723}, "sites": [["Lu", "4a", 0, 0, 0], ["N", "4b", 0.5, 0.5, 0.5]], "relaxed_in": "PBE+D3", "starting_structure": "a measured one from the Crystallography Open Database", "before_relaxation": {"space_group": "Fm-3m", "cell": {"a": 4.766}, "sites": [["Lu", "4a", 0, 0, 0], ["N", "4b", 0.5, 0.5, 0.5]]}}, "values": {"volume_Å3_per_atom": 13.17, "density_g_per_cm3": 11.91, "formation_energy_eV_per_atom": -1.909, "band_gap_eV": 0.0, "magnetic_order": "none"}, "measured": ["Measured at an unlisted temperature: a = 4.766 Å (Wyckoff, Crystal Structures, volume 1, 1963; COD 9008670). The relaxed volume is 2.7% smaller."], "notes_on_the_results": {"notes": ["Relaxed LuN: space group Fm-3m, 2 atoms in the primitive cell, 13.17 Å³ per atom, 11.91 g/cm³", "Neighbours: Lu has 6 N at 2.36 Å and 12 Lu at 3.34 Å [LuN₆ octahedron]. N has 6 Lu at 2.36 Å.", "Formation energy: −1.909 eV per atom, from hcp Lu (space group P6_3/mmc) and N₂ molecules.", "Magnetism: no moments. No lower state came from starting with parallel spins.", "Band gap (PBE+D3): none, as the valence and conduction bands overlap, by at least 0.19 eV. The density of states at the Fermi level, averaged over about 0.1 eV, is 0.03 per eV per atom."]}, "run_times": {"this_calculation": ["PBE+D3 single point, 4 runs (2 atoms): from 4 s (7×7×7 k-mesh, spin-polarised) to 5 s (2,000 k-points, spin-polarised, light settings) on 4 vCPUs (Intel Xeon), summing to 17 s.", "PBE+D3 relaxation, 2 runs (2 atoms, 4 steps): 7 s (15×15×15 k-mesh) and 8 s (20×20×20 k-mesh) on 4 vCPUs (Intel Xeon).", "PBE+D3 single point with band energies, 3 runs (2 atoms, 12×12×12 k-mesh): from 3 s (bands at 5 k-points) to 5 s (bands at 756 k-points) on 4 vCPUs (Intel Xeon), summing to 12 s.", "s-dftd3, D3 dispersion energies at several volumes (2 atoms): 1 s on 4 vCPUs (Intel Xeon).", "Together these used 3.0 vCPU-minutes."]}}